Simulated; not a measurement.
{"formula": "K2AgAuS2", "space_group": "C2/m", "property": "relaxed structure and formation energy", "method": {"name": "r²SCAN+rVV10", "program": "dft"}, "notes": ["A learned potential took the relaxation's first steps, and DFT finished it. No distortion of lower symmetry was looked for, except any that an order of spins or orbitals brings, so the crystal may be unstable against one.", "The values with spin–orbit coupling rest on a further run, with no atom moved. All the others leave it out.", "The hull is built from a list of measured and predicted phases of these elements, in the same method. Most of those were relaxed by a learned potential and then loosely by DFT, which in a few left the potential's cell as it was.", "In our tests the cohesive energies of 22 transition metals missed by 0.4 eV per atom on average, and a compound carries its elements' errors in proportion.", "The formation energy is relative to bcc K, fcc Ag, fcc Au and orthorhombic S₈.", "Our list of phases has no other structure of this formula, so none was compared.", "r²SCAN+rVV10 puts Cu's and Ag's filled d levels too high, so such a compound's gap is typically 0.6 to 1.1 eV too narrow, and can close."], "values": {"formation_energy_eV_per_atom": -0.817, "energy_above_hull_meV_per_atom": 3, "cohesive_energy_eV_per_atom": 3.31, "band_gap_eV": 2.43, "gap_is_direct": false, "least_direct_gap_eV": 2.8, "density_g_per_cm3": 4.8, "volume_Å3_per_atom": 25.8, "magnetic_order": "none", "formation_energy_with_spin_orbit_eV_per_atom": -0.811, "band_gap_with_spin_orbit_eV": 2.34, "least_direct_gap_with_spin_orbit_eV": 2.71, "dimensions_of_bonding": 3, "is_polar": false, "nearest_neighbours_Å": {"Au–S": 2.33, "Ag–S": 2.37, "K–S": 3.22}, "neighbours": {"K": "5 S (2 at 3.22, 1 at 3.27 and 2 at 3.31 Å) and 1 Ag at 3.32 Å", "Ag": "2 S at 2.37 Å (180° apart) and 2 Au at 3.09 Å", "Au": "2 S at 2.33 Å (180° apart) and 2 Ag at 3.09 Å", "S": "1 Au at 2.33 Å, 1 Ag at 2.37 Å (Au–S–Ag 82°) and 5 K (2 at 3.22, 1 at 3.27 and 2 at 3.31 Å) [distorted SAuAgK₅ pentagonal bipyramid]"}, "shortest_distances_of_other_pairs_Å": {"K–Au": 3.36, "K–K": 3.58}, "lowest_mixture_of_other_formulas": [{"formula": "K2Ag4S3", "space_group": "C2/m", "share_of_atoms": 0.375, "formation_energy_eV_per_atom": -0.602, "structure_is_from": "the Materials Project"}, {"formula": "KAuS", "space_group": "Cmcm", "share_of_atoms": 0.375, "formation_energy_eV_per_atom": -0.842, "structure_is_from": "the Materials Project"}, {"formula": "K3AuS2", "space_group": "R-3c", "share_of_atoms": 0.25, "formation_energy_eV_per_atom": -1.112, "structure_is_by_analogy": true}], "energy_above_that_mixture_meV_per_atom": 3}, "structure": {"cell": {"a": 7.999, "b": 6.268, "c": 6.177, "beta": 91.76}, "sites": [["K", "4i", 0.3701, 0, 0.2583], ["Ag", "2a", 0, 0, 0], ["Au", "2c", 0, 0, 0.5], ["S", "4i", 0.2216, 0, 0.7529]], "relaxed_in": "r²SCAN+rVV10", "before_relaxation": {"source": "a calculated one from the Open Quantum Materials Database", "space_group": "C2/m", "cell": {"a": 8.077, "b": 6.425, "c": 6.526, "beta": 91.44}, "sites": [["K", "4i", 0.3716, 0, 0.2582], ["Ag", "2a", 0, 0, 0], ["Au", "2c", 0, 0, 0.5], ["S", "4i", 0.2109, 0, 0.7521]]}}, "notes_on_the_results": {"notes": ["The relaxed crystal is itself among the listed phases, one from OQMD.", "No moments survive from a start with parallel spins.", "The band gap is indirect, from the zone-boundary point k = (1, 0, 0) to a point near k = (0.12, 0, −0.03). The least direct gap lies at a point near k = (0.15, 0, −0.02). Here k is in the reciprocal axes of the conventional cell."], "on_the_method": {"known_error": "On compounds with a large volume per atom in our tests, it missed measured formation enthalpies by 0.06 eV per atom and volumes by 1.7% on average. Its competing phases and elements may have used any of our builds. Put on one zero, their energies agreed within 0.13 meV per atom in nine of ten, but about one magnetic run in fifty ended in another state."}}, "run_times": {"relaxation_and_ground_state": ["The learned potential PET-MAD, first guess at the structure, which DFT may not use (6 atoms): 9 s on 4 vCPUs (Intel Xeon).", "r²SCAN+rVV10 single point, 3 runs (6 atoms): from 6 s (48 k-points) to 9 s (240 k-points) on 4 vCPUs, summing to 24 s.", "r²SCAN+rVV10 relaxation (6 atoms, 60 k-points, 6 steps): 16 s on 4 vCPUs (AMD EPYC).", "r²SCAN+rVV10 single point with band energies, 3 runs (6 atoms, 60 k-points): from 4 s (bands at 21 k-points) to 18 s (bands at 114 k-points) on 4 vCPUs, summing to 28 s.", "r²SCAN+rVV10+SOC single point with band energies (6 atoms, 48 k-points, bands at 13 k-points): 6 s on 16 vCPUs (Intel Xeon).", "Together these used 6.7 vCPU-minutes."]}}